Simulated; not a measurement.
{"series": "Capture at the (+1/0) level of interstitial Fe, in several hosts", "what_changes": "the host", "about": "These values are gathered from the members' own records, and the series may have further members that aren't given here. A pair of members is compared in the methods that have both. The methods disagree on it if two put it in opposite orders, each by more than any stated margin, and it's otherwise too close to tell if one is within that margin. Signs are counted likewise. A percentage is null where the mean size is within the margin. Agreement between methods doesn't show that they're right.", "quantities": [{"quantity": "the level above the valence band, in eV", "methods_and_checks": ["DFT, in supercells of 120 to 224 sites, with the screened hybrid HSE06, r²SCAN with 1/ε∞ of exact exchange (DD-r²SCAN), the middle-range hybrid HISS and plain r²SCAN. Each has its own band edges and its own curves, along the line between the two charges' minima. A small v is a vacancy. HSE06's levels passed their lab check, missing 55 measured ones, mostly in Si, Ge and GaN, by 0.13 eV on average (10% of the gap), while HISS's and r²SCAN's failed it. HSE06's differences within a host missed by 0.14 eV, nearly their own mean size, its only three in oxides were about 0.4 eV too shallow, and no gate oxide or silicon nitride was checked."], "members": [{"member": "Fe_i in SiGe, ordered as zinc blende (the real alloy is random)", "HSE06": 0.72, "DD-r²SCAN": 0.45, "r²SCAN": 0.13}, {"member": "Fe_i in silicon", "note": "Its own record has further notes.", "HSE06": 0.75, "DD-r²SCAN": 0.51, "HISS": 1.15, "r²SCAN": 0.14}, {"member": "Fe_i in monoclinic HfO₂", "note": "Its own record has further notes.", "HSE06": 4.73, "DD-r²SCAN": 5.28, "HISS": 5.6, "r²SCAN": 3.62}, {"member": "Fe_i in β-Si₃N₄", "HSE06": 4.7, "DD-r²SCAN": 5.52, "HISS": 5.52, "r²SCAN": 3.63}, {"member": "Fe_i in α-Al₂O₃", "HSE06": 6.74, "DD-r²SCAN": 8.26, "HISS": 7.64, "r²SCAN": 5.66}]}, {"quantity": "the mean of the two charges' relaxation energies, in eV", "methods_and_checks": ["DFT, in supercells of 120 to 224 sites, with the screened hybrid HSE06, r²SCAN with 1/ε∞ of exact exchange (DD-r²SCAN), the middle-range hybrid HISS and plain r²SCAN. Each has its own band edges and its own curves, along the line between the two charges' minima. A small v is a vacancy. These missed their lab check: 20 in HSE06, mostly in GaN, were too large by 0.17 eV on average (53% of their mean), as an offset and not a factor, though changes within a host were good to 28%."], "members": [{"member": "Fe_i in SiGe, ordered as zinc blende (the real alloy is random)", "HSE06": 0.12, "DD-r²SCAN": 0.11, "HISS": 0.14, "r²SCAN": 0.09}, {"member": "Fe_i in silicon", "note": "Its own record has further notes.", "HSE06": 0.1, "DD-r²SCAN": 0.1, "HISS": 0.12, "r²SCAN": 0.08}, {"member": "Fe_i in monoclinic HfO₂", "note": "Its own record has further notes. HISS's rests on an extended curve.", "HSE06": 1.15, "DD-r²SCAN": 1.13, "HISS": 1.24, "r²SCAN": 0.96}, {"member": "Fe_i in β-Si₃N₄", "HSE06": 0.52, "DD-r²SCAN": 0.55, "HISS": 0.56, "r²SCAN": 0.5}, {"member": "Fe_i in α-Al₂O₃", "HSE06": 1.23, "DD-r²SCAN": 1.31, "HISS": 1.3}]}, {"quantity": "the classical barrier to capturing an electron, in eV, where the level is in the gap and the curves give one under 2.5", "methods_and_checks": ["DFT, in supercells of 120 to 224 sites, with the screened hybrid HSE06, r²SCAN with 1/ε∞ of exact exchange (DD-r²SCAN), the middle-range hybrid HISS and plain r²SCAN. Each has its own band edges and its own curves, along the line between the two charges' minima. A small v is a vacancy. These missed their lab check: half of 16 in HSE06 were 0.12 to 2.3 eV where the measured activation energy is under 0.09, so a high one doesn't show that the real capture is slow."], "members": [{"member": "Fe_i in SiGe, ordered as zinc blende (the real alloy is random)", "note": "DD-r²SCAN's and r²SCAN's rest on an extended curve.", "HISS": 0.02}, {"member": "Fe_i in silicon", "note": "Its own record has further notes. DD-r²SCAN's and r²SCAN's rest on an extended curve.", "HISS": 0.05}, {"member": "Fe_i in monoclinic HfO₂", "note": "Its own record has further notes. HSE06's, HISS's and r²SCAN's rest on an extended curve. In DD-r²SCAN the carrier moves to other atoms on the way to the conduction band, and the curves follow it.", "HSE06": 0.04, "DD-r²SCAN": 0.03, "HISS": 0.01, "r²SCAN": 0.02}, {"member": "Fe_i in β-Si₃N₄"}, {"member": "Fe_i in α-Al₂O₃", "note": "r²SCAN's rests on an extended curve.", "HSE06": 0.01, "DD-r²SCAN": 0.07, "HISS": 0.06, "r²SCAN": 0.02}]}, {"quantity": "the classical barrier to capturing a hole, in eV, where the level is in the gap and the curves give one under 2.5", "methods_and_checks": ["DFT, in supercells of 120 to 224 sites, with the screened hybrid HSE06, r²SCAN with 1/ε∞ of exact exchange (DD-r²SCAN), the middle-range hybrid HISS and plain r²SCAN. Each has its own band edges and its own curves, along the line between the two charges' minima. A small v is a vacancy. These missed their lab check: half of 16 in HSE06 were 0.12 to 2.3 eV where the measured activation energy is under 0.09, so a high one doesn't show that the real capture is slow."], "members": [{"member": "Fe_i in SiGe, ordered as zinc blende (the real alloy is random)", "note": "HSE06's, DD-r²SCAN's, HISS's and r²SCAN's rest on an extended curve.", "r²SCAN": 0.0}, {"member": "Fe_i in silicon", "note": "Its own record has further notes. HSE06's, DD-r²SCAN's, HISS's and r²SCAN's rest on an extended curve.", "r²SCAN": 0.01}, {"member": "Fe_i in monoclinic HfO₂", "note": "Its own record has further notes. HSE06's is over 2.5."}, {"member": "Fe_i in β-Si₃N₄", "note": "HSE06's is over 2.5."}, {"member": "Fe_i in α-Al₂O₃", "note": "HSE06's is over 2.5."}]}]}